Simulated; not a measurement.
{"formula": "La2ScPt3Ge4", "space_group": "P-4m2", "property": "optical response and colour of a metal", "method": {"name": "r²SCAN", "program": "dft", "known_error": "In our tests on 21 metals, its reflectance near 633 nm missed the measured one by 4 percentage points in the median, but by 19 to 28 in copper, TiN and AuAl₂, and in an earlier test by 38 in VN."}, "notes": ["The spectrum is that of independent particles, without local fields or spin–orbit coupling. The free electrons' damping isn't calculated, but taken as 0.1 eV. The transitions between bands are smeared by 0.1 eV, and their lifetimes, which would smooth peaks and dips, are left out.", "A reflectance is a flat surface's at normal incidence, and the colour is that of its mirror reflection in daylight. They and ε are means over polarisations. The film is free-standing and has that mean ε, and the sunlight is AM1.5G. The sphere is far smaller than the wavelength, and a value for a range is a mean over photon energy.", "r²SCAN misplaces the f levels of La, so the transitions from or to them are unreliable.", "The lowest plasmon is taken as the first energy at which ε₁ rises through zero with an ε₂ under 2, or under 5 if that zero is sharp. The strongest peak of energy loss can lie far higher. Over 8 eV ε₁ often grazes zero, so the plasmon can be many eV wide, and another zero could have counted. Its energy hasn't been tested against measurement."], "structure": {"cell": {"a": 4.319, "c": 10.877}, "sites": [["La", "2g", 0, 0.5, 0.2629], ["Sc", "1a", 0, 0, 0], ["Pt", "1b", 0.5, 0.5, 0], ["Pt", "2g", 0, 0.5, 0.618], ["Ge", "1c", 0.5, 0.5, 0.5], ["Ge", "1d", 0, 0, 0.5], ["Ge", "2g", 0, 0.5, 0.8505]], "relaxed_in": "r²SCAN", "starting_structure": "a calculated one from the Alexandria database"}, "values": {"unscreened_plasma_energy_of_free_electrons_eV": 3.6, "least_unscreened_plasma_energy_over_polarisations_eV": 1.95, "polarisation_of_plasmon_and_onset": "across c", "lowest_plasmon_eV": 14.06, "interband_onset_eV": null, "reflectance_percent": {"450 nm": 47, "550 nm": 44, "633 nm": 49, "650 nm": 51}, "permittivity_at_633_nm": {"ε1": 0.28, "ε2": 16}, "interband_ε2": {"0.5 eV": 61, "0.75 eV": 29, "1 eV": 20, "1.25 eV": 19, "1.5 eV": 18, "2 eV": 15, "3 eV": 12, "5 eV": 8.6}, "colour_CIELAB": {"L*": 73, "a*": 4, "b*": -1, "C*": 4}, "sunlight_absorbed_by_an_opaque_piece_percent": 47, "daylight_through_a_10_nm_film_percent": 31, "width_of_hyperbolic_range_eV": 0.0, "absorption_of_a_small_sphere_in_water_um2_per_um3": {"400 to 700 nm": 16, "700 to 1350 nm": 6.7}, "mean_interband_ε2_from_800_to_2500_nm": 25}, "ground_state": {"method": "r²SCAN", "program": "dft", "energy_above_hull_meV_per_atom": 64, "magnetic_order": "none"}, "notes_on_the_results": {"notes": ["The free electrons' plasma energy is 3.60 eV (4.2 across c and 1.9 along c). The plasmon is given for light polarised across c, where the crystal conducts best. That polarisation's ε₁ first rises through zero at 1.44 eV, but with an ε₂ of 16 that is too damped to count as a plasmon. The lowest zero that is sharp, or has little loss, is the plasmon at 14.06 eV.", "For light polarised across c, the ε₂ of the transitions between bands is already over 1 at 0.3 eV, the lowest energy that is looked at, so no onset is given. A clear window, in which it stays under 1 just above the plasmon, is looked for only where the plasmon lies under 5 eV.", "At 633 nm, by axis, ε is 0.64 + 16i across c and −0.44 + 16i along c.", "The absorption of a small sphere of it in water has no strong, clear peak between 0.5 and 5 eV, but rises to 50 μm² per μm³ by 5 eV. The sphere's plasmon needs ε₁ near −3.5 and a small ε₂.", "From 4.51 eV to 5.46 eV, ε₁ is negative for one polarisation and positive for another, and that is the widest of several such stretches. But to count as hyperbolic it has to be larger in size than ε₂ in both, and no such range is 0.05 eV wide. Within that stretch it comes nearest at 5.15 eV, where ε is 0.97 + 8.3i across c and −1.1 + 9.3i along c."]}, "run_times": {"this_property": ["r²SCAN single point with independent-particle optics (10 atoms, 294 k-points, 147-point k-mesh for the optics, 176 bands, k·p interpolation between the k-points): 1.8 min on 4 vCPUs (Intel Xeon)."]}}